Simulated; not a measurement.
{"formula": "Y5CS5", "space_group": "C2/m", "property": "electric field gradients and quadrupole couplings", "method": {"name": "r²SCAN", "program": "dft", "known_error": "In our tests on 74 crystals, 83 quadrupole couplings of various elements lay typically 10% from the measured ones, and within 25% four times in five, though small ones can be far off."}, "notes": ["The gradients are for atoms at rest. Vzz is the tensor's principal value of largest size. A coupling is the size of eQVzz/h, for the isotope's tabulated quadrupole moment Q (Stone, IAEA, INDC(NDS)-0833, 2021). A site's number counts its element's sites in the structure's order."], "caution": "Some of these results are doubtful; see the notes after them.", "structure": {"cell": {"a": 12.296, "b": 5.447, "c": 7.667, "beta": 108.57}, "sites": [["Y", "2a", 0, 0, 0], ["Y", "4i", 0.3452, 0, 0.6857], ["Y", "4i", 0.351, 0, 0.1612], ["C", "2b", 0, 0.5, 0], ["S", "2d", 0, 0.5, 0.5], ["S", "4i", 0.1692, 0, 0.8371], ["S", "4i", 0.1758, 0, 0.3306]], "relaxed_in": "r²SCAN", "starting_structure": "a calculated one from the Alexandria database"}, "values": {"sites": {"Y1": {"Vzz_1e21_V_per_m2": -5.18, "asymmetry": 0.31}, "Y2": {"Vzz_1e21_V_per_m2": -3.16, "asymmetry": 0.12}, "Y3": {"Vzz_1e21_V_per_m2": -4.4, "asymmetry": 0.93}, "C": {"Vzz_1e21_V_per_m2": 1.09, "asymmetry": 0.29}, "S1": {"Vzz_1e21_V_per_m2": 1.85, "asymmetry": 0.92, "Vzz_axis": "at 69° to its shortest bond (to Y)", "isotope": "33S", "quadrupole_coupling_size_MHz": 3.1, "highest_NQR_line_MHz": 1.75}, "S2": {"Vzz_1e21_V_per_m2": -1.33, "asymmetry": 0.12, "Vzz_axis": "at 89° to its shortest bond (to Y)", "isotope": "33S", "quadrupole_coupling_size_MHz": 2.23, "highest_NQR_line_MHz": 1.12}, "S3": {"Vzz_1e21_V_per_m2": 0.89, "asymmetry": 0.89, "Vzz_axis": "towards a neighbouring Y", "isotope": "33S", "quadrupole_coupling_size_MHz": 1.5, "highest_NQR_line_MHz": 0.843}}}, "ground_state": {"method": "r²SCAN", "program": "dft", "energy_above_hull_meV_per_atom": 19, "magnetic_order": "none"}, "notes_on_the_results": {"notes": ["By Löwdin's projections, S1's p orbital along the axis of Vzz holds 1.56 electrons, and the two across it 1.62 each on average; S2's p orbital along the axis of Vzz holds 1.62 electrons, and the two across it 1.58 each on average; S3's p orbital along the axis of Vzz holds 1.59 electrons, and the two across it 1.61 each on average. These counts move charge from anions to cations, so they compare only between sites with like neighbours, and to about 0.03 electron. In our tests an imbalance of under 0.2 electron followed the gradient poorly.", "At Y1, Y2, Y3 and C, a coarser mesh of k-points may change the gradient by up to a quarter, or by 0.04 × 10²¹ V/m² where it is small.", "Where the asymmetry is near 1, Vzz's sign and axis say little.", "The remaining notes are on the crystal's structure and ground state.", "The ground state's Fermi level lies about 0.8 eV above a gap of about 0.7 eV, with 1 electron between them for every 11 atoms."]}, "run_times": {"this_property": ["r²SCAN single point with electric field gradients, 2 runs (11 atoms): 8 s (420 k-points) and 18 s (972 k-points) on 16 vCPUs (AMD EPYC).", "r²SCAN single point (11 atoms, 420 k-points): 12 s on 16 vCPUs (AMD EPYC).", "Together these used 10 vCPU-minutes."]}}